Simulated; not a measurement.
{"formula": "Y2Ru3Ga", "space_group": "R-3m", "property": "Bader charges", "method": {"name": "r²SCAN, with Bader's analysis of the density", "program": "our DFT code", "known_error": "In our tests on over 100 crystals, our DFT code's and VASP's mean charges of an element differed by 0.01 e in the median, and by about 0.3 e at most, in perchlorates, where our DFT code's match a calculation with all the electrons."}, "notes": ["A Bader charge is not an oxidation state: in a salt it's usually smaller, and in an alloy it also counts how the atoms share the space.", "Our own script averages the atoms' charges, and gives any maximum of the density on a bond between two like atoms of a non-metal or metalloid to those atoms.", "Electrons between the atoms, as in an electride, count as an atom's unless the density has a maximum there.", "The remaining notes are on the crystal's structure and ground state.", "r²SCAN can give a metal moments that are too large, or that the real one lacks, and can choose the wrong order."], "caution": "The crystal's structure or ground state is in some doubt; see the notes after the results.", "values": {"mean_charges_e": {"Y": 1.57, "Ru": -0.96, "Ga": -0.24}, "mean_basin_volumes_Å3": {"Y": 14.8, "Ru": 20.6, "Ga": 15.9}}, "structure": {"cell": {"a": 5.404, "c": 12.753}, "sites": [["Y", "6c", 0, 0, 0.3759], ["Ru", "9d", 0.5, 0, 0.5], ["Ga", "3a", 0, 0, 0]], "relaxed_in": "r²SCAN", "starting_structure": "a calculated one from the Alexandria database"}, "ground_state": {"method": "r²SCAN", "program": "our DFT code", "energy_above_hull_meV_per_atom": 2, "magnetic_order": "ferromagnetic", "kind_of_order_is_decided_in_this_method": false}, "notes_on_the_results": {"notes": ["The remaining notes are on the crystal's structure and ground state.", "The magnetic order is undecided, since the lowest states are too close to rank with confidence.", "The ground state leaves out spin–orbit coupling, which is strong on Ru, and can change or remove the moments, and with them the order and any gap."]}, "run_times": {"this_property": ["Our DFT code, r²SCAN single point with Bader charges (6 atoms, 1,024 k-points, spin-polarised): 74 s on 4 vCPUs (AMD EPYC)."]}}